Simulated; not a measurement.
{"formula": "Zn(H2PO4)2·2H2O", "space_group": "P2_1/c", "property": "phonon spectrum", "method": {"name": "harmonic phonons by finite displacements in r²SCAN+rVV10", "program": "The DFT code for the forces and phonopy 4.13 for the interpolation, with our own scripts for the force constants and sums", "known_error": "In our tests of r²SCAN on insulators without moments, the highest optical frequency at Γ, without any longitudinal shift, was typically 1.3% from the measured one (91 crystals) and the entropy at 298 K 1.2% (62), with nine in ten within about 6 and 4%, but one soft polar mode was 30% too low."}, "notes": ["The force constants are from frozen waves at 8 distinct wavevectors, on a superlattice that is at least 10 Å across.", "The LO–TO splitting is from Born charges and ε∞ found by perturbation theory with r²SCAN.", "The optical frequencies at Γ are without the shift of the longitudinal modes.", "The sums over the modes are given whether or not the crystal survives to each temperature, and leave out anharmonicity and thermal expansion.", "An instability between the calculated wavevectors could be missed, as could a weak one to a uniform strain.", "The Debye temperature is that of a Debye spectrum with the same mean frequency, and can lie far from the usual one, which rests on the sound waves.", "The dispersion's lines are in the reciprocal axes of the conventional cell, and run from Γ up to the wave that doubles the primitive cell. A point with * is interpolated, which is least sure for the lowest branches, and can make a real mode imaginary. At ζ = 0 the longitudinal modes have their shift for that direction. Only the lowest and the highest modes are listed, and … stands for the rest.", "Wavevectors q are in the reciprocal axes of the conventional cell.", "The remaining notes are on the crystal's structure and ground state.", "The gap in r²SCAN+rVV10 is typically 20 to 30% too narrow, by our tests."], "caution": "Some of these results are doubtful; see the notes after them.", "values": {"has_imaginary_modes": false, "highest_frequency_cm-1": 3406, "optical_frequencies_at_gamma_cm-1": [74, 83, 84, 86, 87, 99, 99, 101, 108, 108, 129, 129, 132, 141, 143, 151, 161, 166, 170, 171, 195, 198, 202, 226, 233, 239, 245, 253, 259, 262, 284, 299, 305, 306, 308, 328, 358, 358, 368, 373, 375, 405, 406, 409, 410, 438, 460, 487, 487, 496, 499, 502, 514, 516, 519, 551, 551, 572, 574, 606, 626, 626, 633, 710, 718, 725, 737, 886, 888, 888, 890, 906, 917, 929, 933, 941, 949, 959, 961, 967, 969, 979, 981, 986, 989, 992, 996, 1034, 1051, 1068, 1103, 1103, 1104, 1124, 1128, 1204, 1206, 1207, 1210, 1233, 1238, 1290, 1335, 1668, 1672, 1673, 1674, 2784, 2786, 2844, 2860, 3024, 3025, 3057, 3067, 3140, 3144, 3158, 3199, 3359, 3363, 3378, 3380], "highest_longitudinal_frequency_at_gamma_cm-1": 3406, "frequencies_at_zone_boundary_cm-1": {"q = (0, 1/2, 0)": [49, 49, 57, 57, 82, 82, 92, 92, 95, 95, 107, 107, 108, 108, 128, 128, 138, 138, 156, 156, 162, 162, 190, 190, 214, 214, 226, 226, 243, 243, 268, 268, 271, 271, 294, 294, 308, 308, 350, 350, 367, 367, 386, 386, 393, 393, 408, 408, 452, 452, 489, 489, 496, 496, 515, 515, 519, 519, 553, 553, 574, 574, 617, 617, 630, 630, 715, 715, 734, 734, 887, 887, 893, 893, 919, 919, 926, 926, 950, 950, 961, 961, 963, 963, 984, 984, 988, 988, 993, 993, 1042, 1042, 1097, 1097, 1117, 1117, 1126, 1126, 1206, 1206, 1208, 1208, 1236, 1236, 1330, 1330, 1670, 1670, 1676, 1676, 2785, 2785, 2868, 2868, 3025, 3025, 3062, 3062, 3142, 3142, 3199, 3199, 3371, 3371, 3380, 3380], "q = (0, 0, 1/2)": [56, 56, 68, 68, 84, 84, 90, 90, 108, 108, 115, 115, 122, 122, 127, 127, 140, 140, 147, 147, 161, 161, 194, 194, 208, 208, 214, 214, 231, 231, 279, 279, 287, 287, 293, 293, 302, 302, 339, 339, 366, 366, 375, 375, 390, 390, 426, 426, 436, 436, 490, 490, 499, 499, 523, 523, 536, 536, 552, 552, 555, 555, 619, 619, 631, 631, 717, 717, 725, 725, 885, 885, 893, 893, 912, 912, 927, 927, 956, 956, 960, 960, 966, 966, 976, 976, 988, 988, 992, 992, 1071, 1071, 1088, 1088, 1103, 1103, 1146, 1146, 1210, 1210, 1211, 1211, 1262, 1262, 1291, 1291, 1669, 1669, 1675, 1675, 2822, 2822, 2841, 2841, 3040, 3040, 3073, 3073, 3146, 3146, 3193, 3193, 3362, 3362, 3387, 3387], "q = (0, 1/2, 1/2)": [62, 62, 67, 67, 75, 75, 95, 95, 97, 97, 119, 119, 119, 119, 135, 135, 143, 143, 153, 153, 164, 164, 187, 187, 206, 206, 218, 218, 229, 229, 275, 275, 282, 282, 294, 294, 306, 306, 349, 349, 362, 362, 372, 372, 390, 390, 428, 428, 434, 434, 490, 490, 499, 499, 522, 522, 539, 539, 550, 550, 557, 557, 621, 621, 630, 630, 719, 719, 724, 724, 887, 887, 891, 891, 912, 912, 928, 928, 956, 956, 960, 960, 968, 968, 970, 970, 989, 989, 993, 993, 1062, 1062, 1091, 1091, 1114, 1114, 1138, 1138, 1210, 1210, 1211, 1211, 1273, 1273, 1284, 1284, 1670, 1670, 1675, 1675, 2826, 2826, 2835, 2835, 3047, 3047, 3055, 3055, 3156, 3156, 3190, 3190, 3371, 3371, 3379, 3379], "q = (1/2, 0, 0)": [65, 71, 76, 83, 86, 98, 103, 105, 107, 110, 112, 121, 126, 127, 131, 134, 139, 144, 146, 156, 158, 164, 182, 188, 198, 219, 231, 232, 247, 251, 253, 266, 269, 286, 289, 307, 332, 335, 337, 345, 360, 360, 369, 382, 399, 400, 410, 418, 424, 451, 473, 479, 500, 506, 514, 515, 519, 528, 547, 555, 562, 565, 603, 616, 629, 640, 719, 724, 729, 738, 885, 887, 887, 892, 910, 912, 927, 930, 935, 935, 944, 965, 966, 975, 979, 986, 987, 1000, 1004, 1013, 1057, 1065, 1070, 1071, 1105, 1111, 1120, 1138, 1200, 1209, 1210, 1220, 1245, 1249, 1290, 1305, 1671, 1676, 1677, 1685, 2786, 2792, 2848, 2851, 3023, 3028, 3058, 3095, 3142, 3170, 3181, 3187, 3362, 3364, 3368, 3388], "q = (1/2, 1/2, 0)": [70, 70, 82, 82, 83, 83, 101, 101, 113, 113, 119, 119, 127, 127, 131, 131, 146, 146, 149, 149, 161, 161, 187, 187, 212, 212, 219, 219, 255, 255, 260, 260, 275, 275, 304, 304, 329, 329, 341, 341, 360, 360, 386, 386, 390, 390, 411, 411, 441, 441, 476, 476, 502, 502, 513, 513, 526, 526, 549, 549, 565, 565, 610, 610, 635, 635, 725, 725, 730, 730, 886, 886, 889, 889, 912, 912, 925, 925, 939, 939, 954, 954, 966, 966, 983, 983, 1001, 1001, 1006, 1006, 1055, 1055, 1072, 1072, 1115, 1115, 1125, 1125, 1203, 1203, 1217, 1217, 1248, 1248, 1298, 1298, 1673, 1673, 1681, 1681, 2789, 2789, 2850, 2850, 3024, 3024, 3076, 3076, 3152, 3152, 3188, 3188, 3365, 3365, 3377, 3377], "q = (1/2, 0, 1/2)": [71, 71, 83, 83, 91, 91, 104, 104, 110, 110, 116, 116, 120, 120, 132, 132, 149, 149, 155, 155, 168, 168, 186, 186, 217, 217, 222, 222, 238, 238, 274, 274, 282, 282, 291, 291, 305, 305, 344, 344, 360, 360, 382, 382, 387, 387, 420, 420, 432, 432, 495, 495, 504, 504, 520, 520, 527, 527, 548, 548, 558, 558, 616, 616, 631, 631, 723, 723, 733, 733, 885, 885, 892, 892, 910, 910, 933, 933, 937, 937, 958, 958, 970, 970, 981, 981, 998, 998, 1013, 1013, 1051, 1051, 1068, 1068, 1110, 1110, 1119, 1119, 1202, 1202, 1216, 1216, 1270, 1270, 1282, 1282, 1671, 1671, 1686, 1686, 2818, 2818, 2829, 2829, 3038, 3038, 3060, 3060, 3155, 3155, 3179, 3179, 3362, 3362, 3377, 3377], "q = (1/2, 1/2, 1/2)": [73, 73, 82, 82, 90, 90, 103, 103, 110, 110, 112, 112, 131, 131, 136, 136, 145, 145, 156, 156, 168, 168, 183, 183, 200, 200, 236, 236, 249, 249, 267, 267, 276, 276, 297, 297, 300, 300, 347, 347, 359, 359, 380, 380, 387, 387, 421, 421, 432, 432, 495, 495, 503, 503, 519, 519, 525, 525, 549, 549, 559, 559, 617, 617, 630, 630, 724, 724, 734, 734, 887, 887, 890, 890, 909, 909, 931, 931, 950, 950, 952, 952, 965, 965, 980, 980, 1003, 1003, 1010, 1010, 1055, 1055, 1062, 1062, 1114, 1114, 1118, 1118, 1202, 1202, 1216, 1216, 1273, 1273, 1279, 1279, 1671, 1671, 1686, 1686, 2819, 2819, 2828, 2828, 3044, 3044, 3052, 3052, 3156, 3156, 3180, 3180, 3366, 3366, 3375, 3375]}, "dispersion_cm-1": {"(ζ, 0, 0)": {"ζ = 0": [0, 0, 0, 74, 83, 86, 87, 87, 99, 100, 101, 108, 108, 129, 132, 132, 141, "…", 3225, 3359, 3363, 3380, 3405], "ζ = 1/4*": [46, 57, 72, 81, 81, 90, 90, 93, 100, 106, 112, 113, 118, 121, 130, "…", 3210, 3363, 3363, 3375, 3395], "ζ = 1/2": [65, 71, 76, 83, 86, 98, 103, 105, 107, 110, 112, 121, 126, 127, 131, "…", 3187, 3362, 3364, 3368, 3388]}, "(0, ζ, 0)": {"ζ = 0": [0, 0, 0, 74, 83, 84, 86, 87, 99, 99, 101, 108, 108, 129, 131, 132, 141, 149, "…", 3199, 3363, 3378, 3379, 3380], "ζ = 1/4*": [26, 30, 52, 66, 77, 80, 89, 92, 94, 99, 102, 103, 110, 126, 132, "…", 3199, 3365, 3376, 3379, 3380], "ζ = 1/2": [49, 49, 57, 57, 82, 82, 92, 92, 95, 95, 107, 107, 108, 108, 128, 128, 138, 138, 156, 156, 161, 161, 190, 190, 215, 215, 226, 226, 243, 243, "…", 3062, 3062, 3142, 3142, 3199, 3199, 3371, 3371, 3380, 3380]}, "(0, 0, ζ)": {"ζ = 0": [0, 0, 0, 74, 83, 86, 87, 87, 99, 100, 101, 108, 108, 129, 129, 132, 141, 143, "…", 3223, 3359, 3363, 3380, 3396], "ζ = 1/4*": [32, 40, 66, 74, 76, 84, 85, 95, 98, 106, 110, 112, 113, 124, 124, "…", 3215, 3360, 3362, 3382, 3393], "ζ = 1/2": [56, 56, 68, 68, 84, 84, 90, 90, 108, 108, 115, 115, 122, 122, 127, 127, 140, 140, 147, 147, 161, 161, 194, 194, 208, 208, 214, 214, 231, 231, "…", 3073, 3073, 3146, 3146, 3193, 3193, 3362, 3362, 3387, 3387]}}, "density_of_states": {"bin_width_cm-1": 200, "percent_of_modes": [19, 17, 13, 6, 15, 7, 6, 0, 3, 0, 0, 0, 0, 1, 2, 6, 3, 0]}, "mean_frequency_cm-1": 928, "mean_frequency_by_element_cm-1": {"Zn": 160, "H": 1641, "P": 634, "O": 493}, "debye_temperature_of_the_mean_frequency_K": 1779, "widest_gap_cm-1": 1094, "branch_groups": [{"branches": 50, "range_cm-1": [0, 461], "kinetic_energy_percent": {"O": 75, "Zn": 12}}, {"branches": 12, "range_cm-1": [473, 579], "kinetic_energy_percent": {"O": 72, "P": 19}}, {"branches": 4, "range_cm-1": [603, 640], "kinetic_energy_percent": {"H": 84, "O": 14}}, {"branches": 4, "range_cm-1": [710, 738], "kinetic_energy_percent": {"H": 92}}, {"branches": 4, "range_cm-1": [884, 895], "kinetic_energy_percent": {"O": 74, "H": 18}}, {"branches": 16, "range_cm-1": [906, 1019], "kinetic_energy_percent": {"H": 67, "O": 22, "P": 11}}, {"branches": 8, "range_cm-1": [1034, 1189], "kinetic_energy_percent": {"O": 55, "P": 31, "H": 14}}, {"branches": 4, "range_cm-1": [1199, 1222], "kinetic_energy_percent": {"H": 86}}, {"branches": 4, "range_cm-1": [1233, 1335], "kinetic_energy_percent": {"H": 75, "O": 15}}, {"branches": 4, "range_cm-1": [1668, 1690], "kinetic_energy_percent": {"H": 93}}, {"branches": 4, "range_cm-1": [2784, 2876], "kinetic_energy_percent": {"H": 93}}, {"branches": 8, "range_cm-1": [3022, 3227], "kinetic_energy_percent": {"H": 93}}, {"branches": 4, "range_cm-1": [3359, 3406], "kinetic_energy_percent": {"H": 95}}], "zero_point_energy_meV_per_atom": 172.5, "vibrational_free_energy_meV_per_atom": {"50 K": 172, "100 K": 171, "200 K": 165, "298 K": 154, "600 K": 98, "1000 K": -19}, "vibrational_entropy_J_per_K_mol_atoms": {"50 K": 1.0, "100 K": 3.4, "200 K": 8.3, "298 K": 12.6, "600 K": 23.1, "1000 K": 32.9}, "isochoric_heat_capacity_J_per_K_mol_atoms": {"50 K": 2.2, "100 K": 5.1, "200 K": 9.2, "298 K": 12.2, "600 K": 17.7, "1000 K": 20.7}, "isochoric_specific_heat_at_298_K_J_per_g_K": 0.869, "mean_on_site_force_constant_N_per_m": {"Zn": 135, "H": 224, "P": 1053, "O": 441}, "rms_displacement_along_one_axis_at_298_K_Å": {"Zn": 0.099, "H": 0.162, "P": 0.095, "O": 0.124}, "rms_displacement_along_one_axis_at_0_K_Å": {"Zn": 0.046, "H": 0.13, "P": 0.045, "O": 0.066}, "rms_displacement_by_axis_at_298_K_Å": {"Zn": {"a": 0.102, "b": 0.093, "c": 0.098}, "H": {"a": 0.162, "b": 0.162, "c": 0.153}, "P": {"a": 0.095, "b": 0.091, "c": 0.081}, "O": {"a": 0.121, "b": 0.122, "c": 0.111}}}, "structure": {"cell": {"a": 5.217, "b": 9.894, "c": 8.601, "beta": 124.42}, "sites": [["Zn", "2a", 0, 0, 0], ["H", "4e", 0.1207, 0.222, 0.5105], ["H", "4e", 0.4063, 0.576, 0.3351], ["H", "4e", 0.4186, 0.0481, 0.7295], ["H", "4e", 0.4605, 0.6103, 0.0996], ["P", "4e", 0.0978, 0.7157, 0.838], ["O", "4e", 0.0159, 0.1678, 0.8581], ["O", "4e", 0.1348, 0.6323, 0.3631], ["O", "4e", 0.1405, 0.1668, 0.6161], ["O", "4e", 0.4145, 0.6426, 0.9764], ["O", "4e", 0.4685, 0.0363, 0.2083]], "relaxed_in": "r²SCAN+rVV10", "starting_structure": "a calculated one from the Materials Project"}, "ground_state": {"method": "r²SCAN+rVV10", "program": "dft", "energy_above_hull_meV_per_atom": 0, "magnetic_order": "none"}, "notes_on_the_results": {"notes": ["The zone's boundary is listed only where a wave doubles the cell. The softest mode there has 59% of its kinetic energy on O, 20% on P and 18% on Zn, and moves the atoms mostly along a. O moves furthest.", "The displacements are rough, since they rest on long waves that slide layers, chains or molecules past one another.", "The remaining notes are on the crystal's structure and ground state.", "Learned potentials relaxed some other structures of this formula and put them higher, and DFT didn't calculate them, so one may still be lower."]}, "run_times": {"this_property": ["r²SCAN+rVV10 single point, 296 runs: from 8 s (42 atoms, 32 k-points) to 25 s (84 atoms, 16 k-points) on 16 vCPUs, summing to 77 min.", "r²SCAN DFPT permittivity and Born charges with their ground state (42 atoms, 36 k-points, further k-points of its own for the field's response): 22 s on 16 vCPUs (AMD EPYC).", "phonopy, phonon spectrum and thermal properties from given force constants (42 atoms): 40 s on 4 vCPUs (Intel Xeon).", "phonopy, phonon density of states from given force constants (42 atoms): 10 s on 4 vCPUs (Intel Xeon).", "phonopy, phonon dispersion from given force constants (42 atoms): 2 s on 4 vCPUs (Intel Xeon).", "Together these used 21 vCPU-hours."]}}